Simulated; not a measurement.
{"formula": "Hf4AsTe5", "space_group": "C2/m", "property": "optical response and colour of a metal", "method": {"name": "r²SCAN+rVV10", "program": "dft", "known_error": "In our tests on 21 metals, its reflectance near 633 nm missed the measured one by 4 percentage points in the median, but by 19 to 28 in copper, TiN and AuAl₂, and in an earlier test by 38 in VN."}, "notes": ["The spectrum is that of independent particles, without local fields or spin–orbit coupling. The free electrons' damping isn't calculated, but taken as 0.1 eV. The transitions between bands are smeared by 0.1 eV, and their lifetimes, which would smooth peaks and dips, are left out.", "A reflectance is a flat surface's at normal incidence, and the colour is that of its mirror reflection in daylight. They and ε are means over polarisations. The film is free-standing and has that mean ε, and the sunlight is AM1.5G. The sphere is far smaller than the wavelength, and a value for a range is a mean over photon energy. The dip is the lowest clear local minimum from 390 to 750 nm, and its place is only rough.", "The lowest plasmon is taken as the first energy at which ε₁ rises through zero with an ε₂ under 2, or under 5 if that zero is sharp. The strongest peak of energy loss can lie far higher. Over 8 eV ε₁ often grazes zero, so the plasmon can be many eV wide, and another zero could have counted. Its energy hasn't been tested against measurement."], "values": {"unscreened_plasma_energy_of_free_electrons_eV": 2.38, "least_unscreened_plasma_energy_over_polarisations_eV": 1.26, "polarisation_of_plasmon_and_onset": "in the direction in which the crystal conducts best", "lowest_plasmon_eV": 18.15, "interband_onset_eV": null, "reflectance_percent": {"450 nm": 34, "550 nm": 44, "633 nm": 50, "650 nm": 50}, "permittivity_at_633_nm": {"ε1": 2.7, "ε2": 18}, "dip_in_reflectance": {"wavelength_nm": 390, "reflectance_percent": 29}, "interband_ε2": {"0.5 eV": 11, "0.75 eV": 7.3, "1 eV": 7.9, "1.25 eV": 17, "1.5 eV": 21, "2 eV": 17, "3 eV": 7.1, "5 eV": 10}, "colour_CIELAB": {"L*": 73, "a*": 2, "b*": 13, "C*": 13}, "sunlight_absorbed_by_an_opaque_piece_percent": 55, "daylight_through_a_10_nm_film_percent": 34, "width_of_hyperbolic_range_eV": 0.31, "absorption_of_a_small_sphere_in_water_um2_per_um3": {"400 to 700 nm": 18, "700 to 1350 nm": 4.3}, "mean_interband_ε2_from_800_to_2500_nm": 12}, "structure": {"cell": {"a": 17.416, "b": 3.895, "c": 8.012, "beta": 102.37}, "sites": [["Hf", "4i", 0.1534, 0, 0.0741], ["Hf", "4i", 0.5, 0, 0.2245], ["As", "2a", 0, 0, 0], ["Te", "2c", 0, 0, 0.5], ["Te", "4i", 0.3291, 0, 0.1827], ["Te", "4i", 0.3336, 0, 0.6606]], "relaxed_in": "r²SCAN+rVV10", "starting_structure": "a calculated one from the Alexandria database"}, "ground_state": {"method": "r²SCAN+rVV10", "program": "dft", "energy_above_hull_meV_per_atom": 40, "magnetic_order": "none"}, "notes_on_the_results": {"notes": ["The free electrons' plasma energy is 2.38 eV (3.4 along b, 2.0 along a and 1.3 perpendicular to the ab plane). The plasmon is given for light polarised in the direction in which the crystal conducts best. That polarisation's ε₁ first rises through zero at 0.89 eV, but with an ε₂ of 8.9 that is too damped to count as a plasmon. The lowest zero that is sharp, or has little loss, is the plasmon at 18.15 eV.", "Up to 8 eV, the mean ε₂ of the transitions between bands has local peaks of 21 at 1.6 eV and 11 at 4.3 eV. For light polarised in the direction in which the crystal conducts best, the ε₂ of the transitions between bands is already over 1 at 0.3 eV, the lowest energy that is looked at, so no onset is given. A clear window, in which it stays under 1 just above the plasmon, is looked for only where the plasmon lies under 5 eV.", "At 633 nm, by axis, ε is −2.9 + 19i along b, 1.2 + 12i nearly perpendicular to the bc plane and 9.9 + 22i at 3° from c. Depending on the polarisation, the reflectance runs from 44 to 56%, a contrast of 12 points.", "Between 0.5 and 5 eV, a small sphere of it in water absorbs with its most prominent peak at 2.88 eV, where its cross-section for each volume is 23 μm² per μm³ and ε is 2.7 + 6.2i for the polarisation that absorbs most. By 5 eV that cross-section has risen further, to 42. The sphere's plasmon needs ε₁ near −3.5 and a small ε₂.", "From 0.43 eV to 0.74 eV the crystal is hyperbolic: ε₁ is negative for one polarisation and positive for another, and in both larger in size than ε₂. The loss matters least at 0.54 eV, where ε is −36 + 17i along b and 13 + 5.6i nearly perpendicular to the ab plane. Its lower end is set by the positive ε₁, and just beyond it ε is 7.7 + 7.9i nearly perpendicular to the ab plane. Its upper end is set by the negative ε₁, and just beyond it ε is −9.3 + 9.4i along b."]}, "run_times": {"this_property": ["r²SCAN+rVV10 single point with independent-particle optics (10 atoms, 240 k-points, 120-point k-mesh for the optics, 193 bands, k·p interpolation between the k-points): 42 s on 16 vCPUs (AMD EPYC)."]}}